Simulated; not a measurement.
{"formula": "GaMo4S8", "space_group": "F-43m", "property": "formation and cohesive energy", "units": {"formation energy": "eV per atom", "cohesive energy": "eV per atom"}, "notes": ["The measured volume is a single paper's, mostly at room temperature, and other papers' can differ from it by 1 or 2%.", "These energies are for 0 K, without zero-point motion, and without spin–orbit coupling unless their method names it.", "The starting structure is a measured one from the Crystallography Open Database, with 13 atoms in the primitive cell.", "Each ground state has the lowest of a few collinear magnetic orders, which needn't be the real crystal's.", "A method without structure_from relaxed the crystal itself. Its time sums all of its runs on this crystal, with any search of magnetic orders. A method with structure_from starts from that ground state, whose runs its time leaves out, and so does one with relaxed_again_from, which then relaxes the crystal by its own method. Runs on elements and free atoms, which many crystals share, are mostly left out too. Machines differ, so like runs' times can differ severalfold. K-points are counted before symmetry."], "notes_on_several_methods": [{"methods": ["LDA", "BLYP", "PBE", "PBEsol", "revPBE", "RPBE", "BEEF-vdW", "optB86b-vdW", "optB88-vdW", "PBE+D3", "rev-vdW-DF2", "revPBE+D3", "rVV10", "vdW-DF-cx", "vdW-DF3-opt2", "OFR2", "revTPSS"], "note": "The ground state's runs didn't search the filling of the open d or f shell, so a state of lower energy, perhaps with a gap, may have been missed."}], "calculated": {"the local density approximation": [{"method": "LDA", "program": "our DFT code", "notes": ["Its PAW files were made for PBE, and in tests two programs' LDA formation energies typically differed by 0.01 eV per atom, and by 0.02 in oxides."], "values": {"formation energy": -0.913}, "magnetic_order": "ferromagnetic, undecided", "vCPU_hours": 0.31, "longest_run": "Our DFT code, LDA single point (13 atoms, 6×6×6 k-mesh, spin-polarised, light settings): 23 s on 4 vCPUs (AMD EPYC)"}], "GGAs": [{"method": "BLYP", "program": "our DFT code", "values": {"formation energy": -0.766}, "magnetic_order": "ferromagnetic, undecided", "vCPU_hours": 1.0, "longest_run": "Our DFT code, BLYP single point with band energies (13 atoms, 7×7×7 k-mesh, bands at 17 k-points, spin-polarised): 35 s on 16 vCPUs (AMD EPYC)"}, {"method": "PBE", "program": "VASP 6.6.1", "values": {"formation energy": -0.784}, "magnetic_order": "ferromagnetic"}, {"method": "PBE", "program": "our DFT code", "values": {"formation energy": -0.789}, "magnetic_order": "ferromagnetic", "vCPU_hours": 0.67, "longest_run": "Our DFT code, PBE relaxation (13 atoms, 192 k-points, spin-polarised, 5 steps): 22 s on 16 vCPUs (Intel Xeon)"}, {"method": "PBEsol", "program": "our DFT code", "values": {"formation energy": -0.866}, "magnetic_order": "ferromagnetic, undecided", "vCPU_hours": 0.15, "longest_run": "Our DFT code, PBEsol single point (13 atoms, 432 k-points, spin-polarised): 13 s on 4 vCPUs (AMD EPYC)"}, {"method": "PBEsol", "program": "VASP 6.6.1", "values": {"formation energy": -0.859}, "magnetic_order": "ferromagnetic, too faint to trust"}, {"method": "revPBE", "program": "our DFT code", "values": {"formation energy": -0.707}, "magnetic_order": "ferromagnetic, undecided", "vCPU_hours": 0.95, "longest_run": "Our DFT code, revPBE relaxation (13 atoms, 192 k-points, spin-polarised, 6 steps): 43 s on 16 vCPUs (AMD EPYC)"}, {"method": "RPBE", "program": "our DFT code", "values": {"formation energy": -0.693}, "magnetic_order": "ferromagnetic, undecided", "vCPU_hours": 0.7, "longest_run": "Our DFT code, RPBE single point with band energies (13 atoms, 7×7×7 k-mesh, bands at 7 k-points, spin-polarised): 25 s on 4 vCPUs (AMD EPYC)"}], "GGAs with dispersion forces": [{"method": "BEEF-vdW", "program": "VASP 6.6.1", "values": {"formation energy": -0.771}, "magnetic_order": "ferromagnetic, undecided"}, {"method": "optB86b-vdW", "program": "VASP 6.6.1", "values": {"formation energy": -0.864}, "magnetic_order": "ferromagnetic"}, {"method": "optB88-vdW", "program": "VASP 6.6.1", "values": {"formation energy": -0.876}, "magnetic_order": "ferromagnetic"}, {"method": "PBE+D3", "program": "our DFT code", "values": {"formation energy": -0.845}, "magnetic_order": "ferromagnetic", "vCPU_hours": 0.58, "longest_run": "Our DFT code, PBE+D3 relaxation (13 atoms, 200 k-points, spin-polarised, 6 steps): 17 s on 16 vCPUs (AMD EPYC)"}, {"method": "rev-vdW-DF2", "program": "VASP 6.6.1", "values": {"formation energy": -0.863}, "magnetic_order": "ferromagnetic"}, {"method": "revPBE+D3", "program": "our DFT code", "values": {"formation energy": -0.86}, "magnetic_order": "ferromagnetic", "vCPU_hours": 0.58, "longest_run": "Our DFT code, revPBE+D3 single point (13 atoms, 6×6×6 k-mesh, spin-polarised, light settings): 21 s on 4 vCPUs (AMD EPYC)"}, {"method": "rVV10", "program": "VASP 6.6.1", "values": {"formation energy": -0.819}, "magnetic_order": "ferromagnetic, undecided"}, {"method": "vdW-DF-cx", "program": "VASP 6.6.1", "values": {"formation energy": -0.868}, "magnetic_order": "ferromagnetic"}, {"method": "vdW-DF2", "program": "VASP 6.6.1", "values": {"formation energy": -0.832}, "magnetic_order": "ferromagnetic, undecided"}, {"method": "vdW-DF3-opt2", "program": "VASP 6.6.1", "values": {"formation energy": -0.873}, "magnetic_order": "ferromagnetic"}], "meta-GGAs": [{"method": "LAK", "program": "VASP 6.6.1", "values": {"formation energy": -0.941}, "magnetic_order": "ferromagnetic, undecided"}, {"method": "MS2", "program": "VASP 6.6.1", "values": {"formation energy": -0.828}, "magnetic_order": "ferromagnetic, undecided"}, {"method": "OFR2", "program": "VASP 6.6.1", "notes": ["In our tests this functional took one or more elements, which it isn't run on, to energies that seem too low by over 0.1 eV per atom. A compound could do the same."], "values": {"formation energy": -0.877}, "magnetic_order": "ferromagnetic, undecided"}, {"method": "revTPSS", "program": "VASP 6.6.1", "notes": ["In our tests this functional took one or more elements, which it isn't run on, to energies that seem too low by over 0.1 eV per atom. A compound could do the same."], "values": {"formation energy": -0.792}, "magnetic_order": "ferromagnetic, undecided"}, {"method": "r²SCAN", "program": "our DFT code", "values": {"formation energy": -0.926, "cohesive energy": 4.69}, "magnetic_order": "ferromagnetic, undecided", "vCPU_hours": 1.4, "H100_GPU_hours": 0.0011, "longest_run": "Our DFT code, r²SCAN single point with band energies (13 atoms, 192 k-points, bands at 13 k-points, spin-polarised): 1.8 min on 4 vCPUs (AMD EPYC 7R43)"}, {"method": "r²SCAN", "program": "VASP 6.6.1", "values": {"formation energy": -0.932, "cohesive energy": 4.68}, "magnetic_order": "ferromagnetic, undecided"}, {"method": "r²SCAN", "program": "ABINIT 10.8.3", "values": {"formation energy": -0.929}, "magnetic_order": "ferromagnetic, undecided"}, {"method": "r²SCAN+D3", "program": "our DFT code", "values": {"formation energy": -0.944}, "magnetic_order": "ferromagnetic, undecided", "vCPU_hours": 1.2, "longest_run": "Our DFT code, r²SCAN+D3 single point with band energies (13 atoms, 6×6×6 k-mesh, bands at 16 k-points, spin-polarised): 33 s on 16 vCPUs (AMD EPYC)"}, {"method": "r²SCAN+D4", "program": "our DFT code", "values": {"formation energy": -0.955}, "magnetic_order": "ferromagnetic, undecided", "vCPU_hours": 0.93, "longest_run": "Our DFT code, r²SCAN+D4 single point (13 atoms, 5×5×5 k-mesh, spin-polarised, light settings): 22 s on 4 vCPUs (AMD EPYC)"}, {"method": "r²SCAN+rVV10", "program": "our DFT code", "values": {"formation energy": -0.944, "cohesive energy": 4.92}, "magnetic_order": "ferromagnetic, undecided", "vCPU_hours": 1.1, "longest_run": "Our DFT code, r²SCAN+rVV10 single point with band energies (13 atoms, 243 k-points, bands at 16 k-points, spin-polarised): 33 s on 16 vCPUs (AMD EPYC)"}, {"method": "r²SCAN-L", "program": "VASP 6.6.1", "notes": ["In our tests this functional took one or more elements, which it isn't run on, to energies that seem too low by over 0.1 eV per atom. A compound could do the same."], "values": {"formation energy": -0.907}, "magnetic_order": "ferromagnetic, undecided"}, {"method": "SCAN", "program": "VASP 6.6.1", "values": {"formation energy": -0.897}, "magnetic_order": "ferromagnetic, undecided"}], "hybrid functionals": [{"method": "B3LYP", "program": "our DFT code", "values": {"formation energy": -0.877}, "magnetic_order": "ferromagnetic", "vCPU_hours": 18, "longest_run": "Our DFT code, B3LYP single point, with its SCF unconverged (26 atoms, 32 k-points, spin-polarised): 16 min on 32 vCPUs (Intel Xeon)"}, {"method": "HSE06", "program": "our DFT code", "values": {"formation energy": -0.892}, "magnetic_order": "ferromagnetic", "vCPU_hours": 16, "longest_run": "Our DFT code, HSE06 single point (26 atoms, 32 k-points, spin-polarised): 11 min on 32 vCPUs (AMD EPYC)"}, {"method": "HSE06", "program": "VASP 6.6.1", "values": {"formation energy": -0.887}, "magnetic_order": "ferromagnetic, undecided"}, {"method": "HSE06+D3", "program": "our DFT code", "values": {"formation energy": -0.924}, "magnetic_order": "ferromagnetic", "vCPU_hours": 6.9, "longest_run": "Our DFT code, HSE06+D3 relaxation (13 atoms, 4×4×4 k-mesh, spin-polarised, 8 steps): 3.4 min on 16 vCPUs (Intel Xeon)"}, {"method": "HSEsol", "program": "our DFT code", "values": {"formation energy": -0.948}, "magnetic_order": "ferromagnetic, undecided", "vCPU_hours": 28, "longest_run": "Our DFT code, HSEsol relaxation (26 atoms, 32 k-points, spin-polarised, 6 steps): 23 min on 32 vCPUs (AMD EPYC)"}, {"method": "PBE0", "program": "our DFT code", "values": {"formation energy": -0.904}, "magnetic_order": "ferromagnetic", "vCPU_hours": 17, "longest_run": "Our DFT code, PBE0 single point (26 atoms, 32 k-points, spin-polarised): 13 min on 32 vCPUs (AMD EPYC)"}, {"method": "r²SCAN0", "program": "our DFT code", "values": {"formation energy": -0.981}, "magnetic_order": "ferromagnetic, undecided", "vCPU_hours": 14, "longest_run": "Our DFT code, r²SCAN0 single point (26 atoms, 32 k-points, spin-polarised): 6.7 min on 32 vCPUs (AMD EPYC)"}, {"method": "r²SCANh", "program": "our DFT code", "values": {"formation energy": -0.949}, "magnetic_order": "ferromagnetic, undecided", "vCPU_hours": 13, "longest_run": "Our DFT code, r²SCANh single point (26 atoms, 32 k-points, spin-polarised): 8.9 min on 32 vCPUs (Intel Xeon)"}]}, "without_a_value": [{"methods": ["AM05 in VASP"], "why": "It ran, and gave no value of this that we count. Its report says: Elemental S couldn't be calculated in AM05, so there is no formation energy."}, {"methods": ["PBE+U in our DFT code"], "why": "It ran, and gave no value of this that we count."}]}